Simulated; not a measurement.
{"formula": "ZrRh2Pt", "space_group": "P4/mmm", "property": "surface energy and work function", "of": {"face": "(1 1 1)", "termination": "ZrRh2Pt, with ZrRh2Pt at 2.28 Å beneath it as cut"}, "method": {"name": "r²SCAN on a slab", "program": "dft", "known_error": "In our r²SCAN tests, work functions were 0.2 eV too low on average and up to 0.7 (37 faces of 16 crystals), and five elements' mean surface energies within 21% of measurement; compounds' are untested."}, "notes": ["The surface stress is rough: in our test on one face of a metal, it went from 0.8 to 1.9 N/m with the mesh and the thickness.", "The cut breaks 14.8 Rh–Pt (2.79 Å), 14.8 Zr–Rh (2.79 Å), 7.4 Rh–Rh (2.82 Å) and 7.4 Zr–Pt (2.82 Å) bonds per nm², for the two new faces together.", "The slab is bare and stoichiometric. A learned potential (PET-OMat) chose its cut and starting positions, from which r²SCAN relaxed it. A reconstruction may have been missed, and no other thickness was tried.", "The values leave out spin–orbit coupling."], "structure": {"cell": {"a": 3.986, "c": 3.896}, "sites": [["Zr", "1a", 0, 0, 0], ["Rh", "2e", 0, 0.5, 0.5], ["Pt", "1c", 0.5, 0.5, 0]], "relaxed_in": "r²SCAN", "starting_structure": "a calculated one from the Alexandria database", "slab": {"atoms": 28, "thickness_A": 16.0, "surface_cell": {"a": 5.57, "b": 5.57, "gamma": 60.8}}}, "values": {"surface_energy_J_per_m2": 2.27, "work_function_eV": 4.66, "tensile_surface_stress_averaged_over_directions_N_per_m": 2.0, "outer_atoms_move_out_from_slab_middle_A": {"Zr": -0.08, "Rh": -0.06, "Pt": -0.04}}, "ground_state": {"method": "r²SCAN", "program": "dft", "energy_above_hull_meV_per_atom": 0, "magnetic_order": "none"}, "run_times": {"this_property": ["The learned potential PET-OMat, first guess at the structure, which DFT may not use (4 atoms): 9 s on 4 vCPUs (AMD EPYC).", "The learned potential PET-OMat, screening and relaxations of candidate slabs, 3 runs (at most 112 atoms): from 20 s (1 face) to 64 s (13 faces) on 16 vCPUs, summing to 1.8 min.", "r²SCAN relaxation in a fixed cell, 5 runs (cell with vacuum): from 27 s (16 atoms, 100 k-points, 3 steps) to 61 s (16 atoms, 100 k-points, 5 steps) on 16 vCPUs (Intel Xeon), summing to 3.5 min.", "r²SCAN single point, 5 runs: from 14 s (8 atoms, 1,700 k-points) to 1.8 min (32 atoms, 100 k-points, cell with vacuum) on 16 vCPUs (Intel Xeon), summing to 4.1 min.", "r²SCAN single point, 5 runs: from 20 s (4 atoms, 3,332 k-points) to 58 s (16 atoms, 196 k-points, cell with vacuum) on 4 vCPUs (Intel Xeon), summing to 3.2 min.", "Together these used 2.7 vCPU-hours.", "These runs were for 5 cuts of its faces together."]}}